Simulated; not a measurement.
{"formula": "LiCeIn2Cl6", "space_group": "C2/m", "property": "magnetic ground state among collinear orders", "method": {"name": "r²SCAN+U (U = 1 eV on Ce)", "program": "dft", "known_error": "On oxides and halides of Ce and uranium we have tested it on only two measured magnets, which are too few to give its error."}, "notes": ["The moments are spins alone, and a site's is that within a sphere whose radius is about 0.4 of its atom's shortest bond.", "In our tests on UO₂, CeO₂ and CeF₃, the gap in r²SCAN+U was about 1 to 3 eV too narrow (against the measured gaps in Chen and Kaltsoyannis, J. Phys. Chem. C 126, 11426, 2022; Lukens et al., Chemical Science, 2023; and Itoh et al., Journal of Luminescence, 2009)."], "caution": "Some of these results are doubtful; see the notes after them.", "structure": {"cell": {"a": 12.562, "b": 7.315, "c": 7.562, "beta": 125.35}, "sites": [["Li", "2a", 0, 0, 0], ["Ce", "2d", 0, 0.5, 0.5], ["In", "4i", 0.2615, 0, 0.7887], ["Cl", "4i", 0.2393, 0, 0.3264], ["Cl", "8j", 0.0531, 0.2451, 0.8119]], "relaxed_in": "r²SCAN+U (U = 1 eV on Ce)", "starting_structure": "a calculated one from the Alexandria database"}, "values": {"magnetic_order": "ferromagnetic", "kind_of_order_is_decided_in_this_method": false, "net_moment_μB_per_formula_unit": 1.0, "magnetisation_T": 0.041, "site_moments_μB": {"Ce": 0.99}, "list_of_orders": [{"order": "spins opposed in all of the Ce–Ce pairs at 7.27 Å and all at 7.42 Å", "energy_meV_per_magnetic_atom": -0.1}, {"order": "spins opposed in all of the Ce–Ce pairs at 7.27 Å and none at 7.42 Å", "energy_meV_per_magnetic_atom": 0.0}, {"order": "spins opposed in none of the Ce–Ce pairs at 7.27 Å and all at 7.42 Å", "energy_meV_per_magnetic_atom": 0.0}, {"order": "parallel spins", "energy_meV_per_magnetic_atom": 0}]}, "ground_state": {"method": "r²SCAN+U", "program": "dft", "energy_above_hull_meV_per_atom": 44}, "notes_on_the_results": {"notes": ["By their coarse meshes of k-points, the list's energies can be several meV off.", "The magnetic order is undecided, since the lowest states are too close to rank with confidence. One of them has opposed spins and no net moment, and the values are for another. The spins lie 7.3 Å or more apart and hardly couple, so they would be paramagnetic at all but the lowest temperatures.", "This is the lowest state found from six collinear starts. The list's distances and energies, per Ce, are from rougher runs with fewer k-points, on the structure relaxed from parallel spins. With the full k-points, and relaxed only where that promised a gain, the best other state lies within 0.1 meV per Ce of it. The list leaves out further states, from 0.0 up.", "The electrons with a U may settle in several states, and this is the lowest that a search found in this cell. The moment on Ce is the spin alone, without the orbital moment, which opposes the spin and is usually larger. A run that starts from free atoms' orbitals, with high parallel spins, ends instead in another insulating state. That lies 7 meV per atom above the lowest state that a search of the orbitals finds, with both on a starting guess that a learned potential had relaxed and DFT hadn't."]}}